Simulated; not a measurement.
{"formula": "Sr3Ir2In2", "space_group": "Pbcm", "property": "electric field gradients and quadrupole couplings", "method": {"name": "r²SCAN", "program": "dft", "known_error": "These runs use's own PAW data, which differ from the ground state's."}, "notes": ["The gradients are for atoms at rest. Vzz is the tensor's principal value of largest size. A coupling is the size of eQVzz/h, for the isotope's tabulated quadrupole moment Q (Stone, IAEA, INDC(NDS)-0833, 2021). A site's number counts its element's sites in the structure's order.", "Spin–orbit coupling is left out, which can move the gradients at and beside Ir and In. In our tests it moved some heavy elements' by next to nothing, and Bi's in Bi₂Se₃ by over half."], "caution": "Some of these results are doubtful; see the notes after them.", "structure": {"cell": {"a": 6.189, "b": 8.397, "c": 14.712}, "sites": [["Sr", "4d", 0.1231, 0.2509, 0.25], ["Sr", "8e", 0.3508, 0.6011, 0.0924], ["Ir", "8e", 0.1416, 0.5302, 0.5929], ["In", "4c", 0.1089, 0.25, 0], ["In", "4d", 0.3485, 0.9054, 0.25]], "relaxed_in": "r²SCAN", "starting_structure": "a calculated one from the Alexandria database"}, "values": {"sites": {"Sr1": {"Vzz_1e21_V_per_m2": 5.87, "asymmetry": 0.47, "isotope": "87Sr", "quadrupole_coupling_size_MHz": 43.3, "highest_NQR_line_MHz": 7.08}, "Sr2": {"Vzz_1e21_V_per_m2": 7.84, "asymmetry": 0.88, "isotope": "87Sr", "quadrupole_coupling_size_MHz": 57.8, "highest_NQR_line_MHz": 8.99}, "Ir": {"Vzz_1e21_V_per_m2": 20.4, "asymmetry": 0.97, "Vzz_axis": "at 87° to its shortest bond (to In)", "isotope": "191Ir", "quadrupole_coupling_size_MHz": 403, "highest_NQR_line_MHz": 231}, "In1": {"Vzz_1e21_V_per_m2": -13.0, "asymmetry": 0.49, "isotope": "115In", "quadrupole_coupling_size_MHz": 242, "highest_NQR_line_MHz": 39.5}, "In2": {"Vzz_1e21_V_per_m2": 19.0, "asymmetry": 0.95, "isotope": "115In", "quadrupole_coupling_size_MHz": 355, "highest_NQR_line_MHz": 54.6}}}, "ground_state": {"method": "r²SCAN", "program": "dft", "energy_above_hull_meV_per_atom": 44, "magnetic_order": "none"}, "notes_on_the_results": {"notes": ["By Löwdin's projections in the DFT code, Ir's d orbitals hold 8.28 electrons, and dxy + dx²−y² − (dxz + dyz)/2 − dz² is −0.17, with z along the axis of Vzz. These counts move charge from anions to cations, so they compare only between sites with like neighbours, and to about 0.03 electron. A positive imbalance makes Vzz more positive, but uneven p orbitals, which aren't counted, often outweigh it.", "The gradient at Ir is less sure than the known error says.", "At Sr1, Sr2, In1 and In2, a coarser mesh of k-points may change the gradient by up to a quarter, or by 0.04 × 10²¹ V/m² where it is small.", "Where the asymmetry is near 1, Vzz's sign and axis say little."]}, "run_times": {"this_property": ["r²SCAN single point with electric field gradients (28 atoms, 126 k-points): 3.0 min on 4 vCPUs (Intel Xeon).", "r²SCAN single point with electric field gradients on a coarser k-mesh as a check (28 atoms, 105 k-points): 71 s on 4 vCPUs (Intel Xeon).", "r²SCAN single point (28 atoms, 120 k-points): 60 s on 16 vCPUs (Intel Xeon).", "Together these used 33 vCPU-minutes."]}}